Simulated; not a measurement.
{"formula": "Pt8Al2Si", "space_group": "C2/m", "property": "plasma frequency and Fermi velocity", "method": {"name": "r²SCAN", "program": "The DFT code and BoltzTraP2 26.3.1", "known_error": "In our tests on 28 metals, its plasma frequencies missed the measured ones by 13% in the median and were mostly too high, most of all in the magnets Fe and FeSn, at 1.7 and 2.6 times the measured."}, "notes": ["BoltzTraP2 interpolated the bands from 16674 irreducible k-points. The sums over the Fermi surface are at 300 K, without spin–orbit coupling. The plasma frequency is Drude's, unscreened. All electrons are taken to have one mean free path λ, which isn't calculated. Correlations that make electrons heavier are left out."], "structure": {"cell": {"a": 16.145, "b": 3.956, "c": 5.442, "beta": 106.44}, "sites": [["Pt", "4i", 0.1061, 0, 0.4179], ["Pt", "4i", 0.1446, 0, 0.9596], ["Pt", "4i", 0.2808, 0, 0.6987], ["Pt", "4i", 0.479, 0, 0.2449], ["Al", "4i", 0.3191, 0, 0.2745], ["Si", "2a", 0, 0, 0]], "relaxed_in": "r²SCAN", "starting_structure": "a calculated one from the Alexandria database"}, "values": {"plasma_frequency_eV": 3.68, "rms_fermi_velocity_1e5_m_per_s": 4.61, "resistivity_times_mean_free_path_1e-16_ohm_m2": 18.3, "lowest_plasma_frequency_eV": 2.83, "highest_plasma_frequency_eV": 4.09, "resistivity_times_mean_free_path_along_best_axis_1e-16_ohm_m2": 15.0, "resistivity_times_mean_free_path_along_worst_axis_1e-16_ohm_m2": 30.7}, "ground_state": {"method": "r²SCAN", "program": "dft", "energy_above_hull_meV_per_atom": 68, "magnetic_order": "none"}, "notes_on_the_results": {"notes": ["The plasma frequency is 4.09 eV along b, 3.99 at 6° from c and 2.83 at 6° from the normal to the bc plane, with a root mean square of 3.68. On their own k-mesh, these sums have 0.37 states per eV and atom at the Fermi level.", "The resistivity times λ is 15.0 × 10⁻¹⁶ Ω m² at 5° from c, 15.5 along b and 30.7 at 5° from the normal to the bc plane, with a harmonic mean of 18.3."]}, "run_times": {"this_property": ["r²SCAN single point with band energies, 35 runs (11 atoms, 280 k-points): from 9 s (bands at 137 k-points) to 71 s (bands at 959 k-points) on 16 vCPUs, summing to 13 min.", "BoltzTraP2, band interpolation and Boltzmann transport, 4 runs (11 atoms): from 6 s (6 bands, 137 irreducible k-points) to 45 s (7 bands, 2,684 irreducible k-points) on 4 vCPUs (AMD EPYC), summing to 67 s.", "BoltzTraP2, band interpolation and Boltzmann transport, 2 runs (11 atoms, 7 bands): 2.6 min (7,676 irreducible k-points) and 16 min (16,674 irreducible k-points) on 32 vCPUs.", "Together these used 13 vCPU-hours."]}}